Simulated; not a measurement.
{"formula": "CsBa2Ni2H11", "space_group": "I4/mmm", "property": "relaxed structure and formation energy", "method": {"name": "r²SCAN", "program": "dft", "known_error": "On compounds other than oxides and halides in our tests, it missed measured formation enthalpies by 0.06 eV per atom and volumes by 1.6% on average. Its competing phases and elements may have used any of our builds. Put on one zero, their energies agreed within 0.13 meV per atom in nine of ten, but about one magnetic run in fifty ended in another state."}, "notes": ["A learned potential took the relaxation's first steps, and DFT finished it. No distortion of lower symmetry was looked for, except any that an order of spins or orbitals brings, so the crystal may be unstable against one.", "The hull is built from a list of measured and predicted phases of these elements, in the same method. Most of those were relaxed by a learned potential and then loosely by DFT, which in a few left the potential's cell as it was.", "In our tests the cohesive energies of 22 transition metals missed by 0.4 eV per atom on average, and a compound carries its elements' errors in proportion.", "The formation energy leaves out zero-point energy, which matters with so much hydrogen.", "A label such as H1 counts that element's sites, in the structure's order.", "Our list of phases has no other structure of this formula, so none was compared."], "caution": "Some of these results are doubtful; see the notes after them.", "values": {"formation_energy_eV_per_atom": -0.364, "energy_above_hull_meV_per_atom": 22, "cohesive_energy_eV_per_atom": 2.85, "band_gap_eV": 0.49, "gap_is_direct": false, "least_direct_gap_eV": 0.51, "density_g_per_cm3": 4.0, "volume_Å3_per_atom": 13.91, "magnetic_order": "none", "dimensions_of_bonding": 3, "is_polar": false, "nearest_neighbours_Å": {"Ni–H": 1.52, "Ba–H": 2.76, "Cs–H": 2.99}, "neighbours": {"Cs": "10 H (8 at 2.99 and 2 at 3.41 Å)", "Ba": "12 H (8 at 2.76 and 4 at 2.86 Å) [distorted BaH₁₂ cuboctahedron]", "Ni": "6 H (4 at 1.52, 1 at 1.68 and 1 at 1.72 Å) [NiH₆ octahedron, uneven bonds]", "H1": "2 Ni at 1.68 Å (180° apart)", "H2": "1 Ni at 1.72 Å, 4 Ba at 2.86 Å and 1 Cs at 3.41 Å", "H3": "1 Ni at 1.52 Å, 2 Ba at 2.76 Å and 1 Cs at 2.99 Å"}, "shortest_distances_of_other_pairs_Å": {"Ba–Ni": 3.34, "Ni–Ni": 3.35}, "lowest_mixture_of_other_formulas": [{"formula": "Ba2NiH6", "space_group": "Cmce", "share_of_atoms": 0.375, "formation_energy_eV_per_atom": -0.514, "structure_is_by_analogy": true}, {"formula": "Cs2NiH6", "space_group": "Fm-3m", "share_of_atoms": 0.281, "formation_energy_eV_per_atom": -0.269, "structure_is_by_analogy": true}, {"formula": "BaNiH6", "space_group": "R-3m", "share_of_atoms": 0.25, "formation_energy_eV_per_atom": -0.345, "structure_is_from": "Alexandria"}, {"formula": "BaNi2H6", "space_group": "P6/mmm", "share_of_atoms": 0.094, "formation_energy_eV_per_atom": -0.333, "structure_is_by_analogy": true}], "energy_above_that_mixture_meV_per_atom": 22}, "structure": {"cell": {"a": 5.717, "c": 13.618}, "sites": [["Cs", "2a", 0, 0, 0], ["Ba", "4d", 0, 0.5, 0.25], ["Ni", "4e", 0, 0, 0.377], ["H", "2b", 0, 0, 0.5], ["H", "4e", 0, 0, 0.2506], ["H", "16m", 0.1875, 0.1875, 0.3826]], "relaxed_in": "r²SCAN", "before_relaxation": {"source": "a calculated one, made by putting other elements into a structure from the Materials Project or the Crystallography Open Database and relaxing it with the learned potential PET-OMat", "space_group": "I4/mmm", "cell": {"a": 5.757, "c": 13.743}, "sites": [["Cs", "2a", 0, 0, 0], ["Ba", "4d", 0, 0.5, 0.25], ["Ni", "4e", 0, 0, 0.3753], ["H", "2b", 0, 0, 0.5], ["H", "4e", 0, 0, 0.2491], ["H", "16m", 0.1881, 0.1881, 0.382]]}}, "notes_on_the_results": {"notes": ["With a gap as narrow as this crystal's, r²SCAN can put the wrong valley lowest, as it does in Ge.", "Through its 12 H, Ba shares faces with 4 Ba and 4 Ni, and corners with 4 Ba. Through its 6 H, Ni shares faces with 4 Ba, and a corner with 1 Ni (Ni–H–Ni 180°). That count leaves out Cs.", "The formation energy is relative to bcc Cs, bcc Ba, ferromagnetic fcc Ni and H₂ molecules.", "No moments survive from a start with parallel spins.", "The band gap is indirect, from a point near k = (0.21, 0.17, 1) to the zone-boundary point k = (0.5, 0.5, 0). The least direct gap lies at the zone-boundary point k = (0.5, 0.5, 0). Here k is in the reciprocal axes of the conventional cell.", "In r²SCAN, a gap as narrow as this crystal's is often half the real one, or less."]}, "run_times": {"relaxation_and_ground_state": ["The learned potential PET-OMat, first guess at the structure, which DFT may not use (16 atoms): 7 s on 4 vCPUs (AMD EPYC).", "r²SCAN single point, 3 runs (16 atoms): from 15 s (200 k-points) to 21 s (256 k-points) on 4 vCPUs (Intel Xeon), summing to 55 s.", "r²SCAN relaxation (16 atoms, 75 k-points, 6 steps): 18 s on 4 vCPUs (Intel Xeon).", "r²SCAN single point with band energies (16 atoms, 147 k-points, bands at 62 k-points): 7 s on 16 vCPUs (AMD EPYC).", "r²SCAN single point with band energies (16 atoms, 147 k-points, bands at 13 k-points): 13 s on 4 vCPUs (Intel Xeon).", "Together these used 8.1 vCPU-minutes."]}}